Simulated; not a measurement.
{"formula": "ScZn2Al2", "space_group": "I4/mmm", "property": "orbital make-up of the electronic states", "method": {"name": "r²SCAN, with Löwdin's projections of the states", "program": "our DFT code", "known_error": "In our tests on 61 crystals, our DFT code and VASP agreed within 0.05 eV on a centre and 1 point on a share nine times in ten, but another choice of orbitals often changes a share by 10 to 60% of itself, and typically moves a centre by 0.1 eV, or by 0.3 for an early metal's d and 0.7 for a metal's p."}, "notes": ["Our DFT code projects the states on free atoms' orbitals, made orthogonal by Löwdin's method, and our own script averages over energy, so counts and shares are approximate.", "A shell's centre is the mean energy of the middle 80% of its filled states, over all its element's atoms, and its marks are the means around their 10% and 90% points. Its count includes its share of the bonds, so a formally empty shell has one too.", "In our tests against measurement (in arXiv:1505.05245 and arXiv:2007.11150), r²SCAN put the d states of Zn and Cd 1.6 to 3.2 eV too high.", "Energies are from the Fermi level, and states are counted down to −17 eV. A shell may have gaps between its marks, so its centre is a mean and needn't be a level. Weight in a distant band can pull a mark far out, and the centre too.", "Densities of states are of both spins, and are converged to about 5%, except beside narrow peaks and in dips. Those at the Fermi level are averaged over about 0.1 eV, so beside a steep edge they take in its tail.", "The rest of the states lies in shells that aren't named, such as most elements' outer s, or in no orbital, as between the atoms. Most metals' empty p shells aren't projected on, so their neighbours' counts and shares take in part of that weight.", "The d shell of Sc is wide enough to take in part of the neighbours' states, so its weight in the filled states and at the Fermi level can be too high."], "values": {"filled_shells": {"Sc 3d": {"electrons_per_atom": 2.0, "centre_eV": -1.75, "lower_mark_eV": -5.4, "upper_mark_eV": -0.3}, "Zn 3d": {"electrons_per_atom": 9.9, "centre_eV": -7.91, "lower_mark_eV": -8.4, "upper_mark_eV": -7.5}, "Al 3p": {"electrons_per_atom": 2.8, "centre_eV": -3.72, "lower_mark_eV": -8.1, "upper_mark_eV": -0.9}}, "states_at_the_fermi_level_per_eV_per_atom": 0.26, "mean_states_per_eV_per_atom_in_ranges_from_the_fermi_level": {"−1.5 to 0 eV": 0.39, "−0.3 to 0 eV": 0.27, "0 to 0.3 eV": 0.26, "0 to 1.5 eV": 0.44}, "shares_at_the_fermi_level_percent": {"Sc 3d": 57, "Al 3p": 20, "Zn 3d": 2, "the rest": 20}, "states_at_the_fermi_level_per_eV_per_atom_of_its_element": {"Sc 3d": 0.74, "Zn 3d": 0.011, "Al 3p": 0.13}}, "structure": {"cell": {"a": 3.936, "c": 10.995}, "sites": [["Sc", "2a", 0, 0, 0], ["Zn", "4e", 0, 0, 0.3948], ["Al", "4d", 0, 0.5, 0.25]], "relaxed_in": "r²SCAN", "starting_structure": "a calculated one from the Open Quantum Materials Database"}, "ground_state": {"method": "r²SCAN", "program": "our DFT code", "energy_above_hull_meV_per_atom": 57, "magnetic_order": "none"}, "notes_on_the_results": {"notes": ["Within 1.5 eV of the Fermi level the density of states, per eV and atom and averaged over about 0.1 eV, is highest (0.77) at the upper end of that range. Within 1.5 eV of the Fermi level it is lowest (0.25) at −0.10 eV."]}, "run_times": {"this_property": ["Our DFT code, r²SCAN single point with density of states (5 atoms, 10×10×10 k-mesh, 18×18×18 k-mesh for the density of states): 9 s on 16 vCPUs (AMD EPYC)."]}}